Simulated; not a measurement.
{"formula": "SrMn2(P2O7)2", "space_group": "P-1", "property": "dielectric response", "method": {"name": "r²SCAN+U (U = 1.7 eV on Mn) finite displacements for the vibrations and the Born charges, by forces and Berry phases, and HSE06 perturbation theory for the electronic permittivity, at 0 K, in its magnetic order", "program": "dft", "known_error": "In our tests of this method on magnetic insulators in which HSE06 gave a value, most of them with a U, the electronic permittivity was typically 5% from the measured one (12 crystals, whose mean errors reached 10%), and the static one typically 7% (15, many measured at room temperature, whose mean errors reached 21%)."}, "notes": ["Perturbation theory here doesn't take r²SCAN with spin, so the electronic permittivity is HSE06's, on the same structure.", "The indices and the reflectance, at normal incidence, hold well below the gap and above the vibrations, and the polarisability is by Clausius and Mossotti's relation. A single permittivity is a mean over directions, and the single index and the reflectance follow from the mean electronic permittivity. The principal indices are listed lowest first, and the birefringence is their spread.", "Tensors have x along a and y in the plane of a and b, and a Born tensor is that of the atom at its site's listed position, with a row for each direction of the field. An element's sites are numbered in the structure's order.", "The listed frequencies are harmonic, at Γ and transverse, with each degenerate set given once. Stability away from Γ wasn't calculated.", "The remaining notes are on the crystal's structure and ground state.", "In our tests on oxides, the gap in r²SCAN with a U missed measured ones by 0.5 eV on average, and was about as often too wide as too narrow.", "r²SCAN+U can choose the wrong magnetic order, or give one to a crystal that really has none."], "values": {"static_permittivity": 8.29, "electronic_permittivity": 2.99, "ionic_permittivity": 5.3, "refractive_index": 1.73, "principal_refractive_indices": [1.674, 1.723, 1.787], "birefringence": 0.112, "reflectance_below_the_gap": 0.071, "electronic_polarisability_Å3_per_formula_unit": 24.5, "static_permittivity_tensor": [[8.99, 0.89, 0.83], [0.89, 7.83, 1.39], [0.83, 1.39, 8.06]], "electronic_permittivity_tensor": [[3.08, -0.04, -0.17], [-0.04, 2.94, -0.05], [-0.17, -0.05, 2.95]], "born_charges_e": [{"site": "Sr", "mean": 2.55, "tensor": [[2.25, -0.13, -0.26], [0.02, 2.83, -0.11], [0.03, -0.25, 2.57]]}, {"site": "Mn1", "mean": 3.72, "tensor": [[3.64, -0.28, -0.2], [-0.1, 3.81, -0.15], [-0.95, -0.11, 3.7]]}, {"site": "Mn2", "mean": 3.32, "tensor": [[4.09, 0.01, -0.75], [0.07, 2.62, -0.11], [0.06, 0.09, 3.25]]}, {"site": "P1", "mean": 4.21, "tensor": [[4.46, 0.38, 0.31], [-0.21, 4.3, -0.27], [-0.56, -0.68, 3.86]]}, {"site": "P2", "mean": 3.86, "tensor": [[4.1, -0.14, -0.54], [-0.28, 3.76, 0.76], [-0.17, 0.64, 3.73]]}, {"site": "O1", "mean": -1.92, "tensor": [[-1.16, -0.5, 0.16], [-0.26, -2.55, 1.11], [0.28, 1.37, -2.05]]}, {"site": "O2", "mean": -1.84, "tensor": [[-2.19, 0.2, -1.0], [0.25, -1.52, 0.01], [-0.77, 0.02, -1.8]]}, {"site": "O3", "mean": -1.75, "tensor": [[-2.19, -0.67, -0.04], [-0.7, -1.45, -0.14], [-0.11, -0.15, -1.61]]}, {"site": "O4", "mean": -1.87, "tensor": [[-1.35, 0.81, 0.11], [0.81, -3.04, -0.32], [0.25, -0.52, -1.23]]}, {"site": "O5", "mean": -1.88, "tensor": [[-2.83, -0.53, 0.99], [-0.47, -1.1, 0.3], [1.16, 0.34, -1.7]]}, {"site": "O6", "mean": -1.85, "tensor": [[-2.21, 0.71, 1.09], [0.92, -1.45, -0.89], [0.97, -0.57, -1.88]]}, {"site": "O7", "mean": -1.76, "tensor": [[-1.62, -0.06, -0.47], [-0.06, -1.59, -0.39], [-0.61, -0.32, -2.07]]}], "infrared_active_frequencies_cm-1": [73, 92, 125, 127, 170, 188, 207, 210, 217, 231, 247, 261, 304, 319, 359, 365, 410, 448, 466, 483, 519, 546, 575, 621, 632, 729, 933, 999, 1034, 1064, 1082, 1108, 1144], "permittivity_that_each_adds": [0.89, 0.4, 0.1, 0.22, 0.03, 0.19, 0.73, 0.1, 0.1, 0.13, 0.02, 0.23, 0.16, 0.07, 0.23, 0.16, 0.03, 0.13, 0.1, 0.05, 0.07, 0.18, 0.0, 0.04, 0.06, 0.02, 0.2, 0.17, 0.09, 0.12, 0.07, 0.1, 0.11], "other_optical_frequencies_cm-1": [98, 124, 141, 170, 193, 204, 227, 244, 308, 347, 387, 419, 453, 481, 509, 521, 550, 572, 618, 745, 934, 984, 1042, 1075, 1101, 1118, 1222], "highest_polar_longitudinal_frequency_cm-1": 1262}, "structure": {"cell": {"a": 4.778, "b": 7.193, "c": 7.953, "alpha": 87.02, "beta": 85.25, "gamma": 71.02}, "sites": [["Sr", "1a", 0, 0, 0], ["Mn", "1b", 0, 0, 0.5], ["Mn", "1e", 0.5, 0.5, 0], ["P", "2i", 0.0284, 0.3776, 0.2411], ["P", "2i", 0.3933, 0.2249, 0.7043], ["O", "2i", 0.0975, 0.1877, 0.342], ["O", "2i", 0.1164, 0.6459, 0.9194], ["O", "2i", 0.1874, 0.1026, 0.7122], ["O", "2i", 0.2007, 0.4503, 0.6556], ["O", "2i", 0.3114, 0.4281, 0.1991], ["O", "2i", 0.3731, 0.8162, 0.4424], ["O", "2i", 0.4883, 0.7757, 0.1228]], "relaxed_in": "r²SCAN+U (U = 1.7 eV on Mn)", "starting_structure": "a guess, made by putting other elements into another crystal's structure, and relaxing or resizing it with learned potentials"}, "ground_state": {"method": "r²SCAN+U", "program": "dft", "energy_above_hull_meV_per_atom": 0, "magnetic_order": "antiferromagnetic"}, "notes_on_the_results": {"notes": ["Of the 5.30 that the ions add to the mean permittivity, 0.89 comes from the vibration at 73 cm⁻¹ (kinetic energy 70% Sr and 20% O) and 0.73 from that at 207 cm⁻¹ (46% Mn and 42% O). The polar vibrations' mean frequency, weighted by what each adds and taken over inverse squares, is 138 cm⁻¹.", "The lowest optical vibration's kinetic energy is 70% Sr and 20% O, and the highest one's 62% O and 38% P.", "The structure's symmetry forbids piezoelectricity.", "For comparison, the crystal was relaxed again and calculated wholly in PBEsol, with a U of 3.9 eV on Mn. Its volume there is 0.5% larger. Its gap on the k-mesh is then 1.40 eV. That gives a mean electronic permittivity of 3.49 and a static one of 9.21, with the lowest vibration at 69 cm⁻¹. That relaxation, and any run in PBEsol with phonons or Berry phases, count in this record's times, but not in its values."]}, "run_times": {"this_property": ["r²SCAN+U finite-difference Γ-point phonons with their ground state (42 atoms, 40 k-points, spin-polarised): 55 min on 16 vCPUs (AMD EPYC).", "r²SCAN+U single point with Berry-phase polarisation, 64 runs (42 atoms, 54 k-points, spin-polarised): 34 s to 3.6 min each on 16 vCPUs, summing to 65 min.", "HSE06 single point (42 atoms, 12 k-points, spin-polarised): 14 min on 16 vCPUs (AMD EPYC).", "HSE06 DFPT permittivity and Born charges with their ground state (42 atoms, 12 k-points, further k-points of its own for the field's response, spin-polarised): 11 min on 32 vCPUs (AMD EPYC).", "PBEsol+U single point, 3 runs (42 atoms, spin-polarised): from 15 s (20 k-points) to 31 s (80 k-points) on 16 vCPUs (AMD EPYC), summing to 64 s.", "PBEsol+U search for the lowest filling of the orbitals (42 atoms, 6 k-points, spin-polarised, light settings): 26 s on 4 vCPUs (AMD EPYC).", "PBEsol+U relaxation (42 atoms, 20 k-points, spin-polarised, 7 steps): 36 s on 16 vCPUs (AMD EPYC).", "PBEsol+U single point with band energies, 3 runs (42 atoms, 80 k-points, spin-polarised): from 50 s (bands at 45 k-points) to 74 s (bands at 99 k-points) on 16 vCPUs (AMD EPYC), summing to 3.0 min.", "PBEsol+U DFPT Γ-point phonons, permittivity and Born charges with their ground state (42 atoms, 56 k-points, further k-points of its own for the field's response, spin-polarised): 21 min on 16 vCPUs (AMD EPYC).", "Together these used 48 vCPU-hours."]}}